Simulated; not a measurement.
{"material": "amorphous SiO₂/largely crystalline HfO₂ with an oxide layer of 75% Al and 25% Sn", "family": "dipole layers between amorphous silica and largely crystalline hafnia", "design": {"dopant": "Sn", "codopant": "Al", "share": 75}, "added_cations_1e14_per_cm2": {"Al": 5.44, "Sn": 1.81}, "method": "Learned potentials made this structure. NEP89 quenched the two films, and PET-MAD relaxed them, and then, with every mass set to 25 u, melted the middle of the stack at 5000 K, held it at 3200 K for 4.5 ps, cooled it to 1400 K in 9 ps and then to 100 K, and relaxed it. r²SCAN at 500 eV (PAW, Γ point, dipole correction) then relaxed it for up to 12 steps, towards 0.12 eV/Å. Atoms tagged 0 stayed where the potentials put them, and those tagged 2 moved as one body. The undoped stacks' and crystalline oxides' values were calculated beforehand in the DFT code, with the same PAW files. A threshold shift is the vacuum step of a blank, which is the same stack with a layer of HfO₂, less this stack's.", "check_against_measurements": "This method missed its check: for six elements, differences between mean shifts were 0.32 V off, where 0.25 was allowed and predicting no change gives 0.44. That supports a large change's direction, and not its size. The other quantities are unchecked. Measured with Al alone, in other stacks: +40 mV for each 10¹⁴/cm² (Suarez-Segovia et al., IEEE Electron Device Letters), and +0.12 V for 0.56 nm of its oxide (Zheng et al., IEEE Transactions on Electron Devices, 2022). No measured shift was compared for Sn.", "limits": "There is no silicon channel, gate metal or fixed charge, and the layer was put at the interface by hand. The potentials have no explicit long-range electrostatics. PET-MAD's energies favour large dipoles more than r²SCAN's do, so it probably exaggerates differences between layers. The slab's free faces can set its gap. The melt's height is fixed by an assumed volume for each oxide, which the added thickness mostly repeats.", "note": "This is one small glass. Its step scatters from glass to glass by 0.6 to 1.2 V, depending on the layer, so only the mean of many is a prediction. A state's shares are as the DFT code divides it among the atoms, and another division would give other shares.", "zero_of_the_shifts": "The blank only adds HfO₂ to HfO₂, which should shift nothing, yet its vacuum step lies 0.26 ± 0.05 V from that of the stack with no layer, for an unknown cause. So the zero of these shifts is unsure by about that much, and those from the blank were mostly more negative than the measured ones. This layer's mean shift is negative from the blank and positive from the stack with no layer, so the calculation doesn't show which way it moves a threshold.", "threshold_shift_of_all_cells_V": {"mean": -0.05, "standard_error": 0.076, "cells": 117, "mean_from_the_stack_with_no_layer": 0.253}, "r2SCAN": {"vacuum_step_hafnia_less_silica_eV": 0.375, "slab_gap_eV": 1.098, "highest_filled_state_shares": {"O": 0.95, "Si": 0.0, "Hf": 0.04, "Sn": 0.0, "Al": 0.01}, "lowest_empty_state_shares": {"O": 0.55, "Si": 0.02, "Hf": 0.01, "Sn": 0.4, "Al": 0.01}, "threshold_shift_V": -1.149, "largest_force_left_eV_per_angstrom": 0.2, "dopants": {"Al": {"effective_coordination_number": 4.19, "oxygen_bond_angstrom": 1.804, "share_of_its_oxygens_on_Si": 0.32, "share_of_its_oxygens_on_Hf": 0.59}, "Sn": {"effective_coordination_number": 3.78, "oxygen_bond_angstrom": 1.989, "share_of_its_oxygens_on_Si": 0.43, "share_of_its_oxygens_on_Hf": 0.14}}, "Si_O_Si_bridges": 41, "oxygens_on_one_Si": 14, "O_O_bonds": 0}, "structure_from_the_learned_potentials": {"cell_angstrom": [10.5, 10.5, 29.0], "elements": "O O O O O O Si O O O O Si O Si O O O O O O Si Si O O O Si O O Si Si O O Si O O O Si Si O O O Si O Si O Si O O O O O Si Si Si O O Si Si O Si O Si O Si O O O Si O O O Si O O O Hf O O O Hf Hf Hf O O O Hf Hf O O O O O O O O O O O Hf O O Hf O Hf O Hf O O Hf Hf O O Hf O O Hf Hf Hf O O O O O Hf Hf Hf O O O O O O Hf O O O Hf Hf O O Hf Hf O O Sn Al O O Al Sn O Al O O O O Al O O O Al Al O O O", "tags": "100011010110110101000100011010111101001101001011100110001101101100100010121122221211212212122221111112212112212121122112222121111212211211122212111111111111111111111", "positions_angstrom": [[1.508, 4.781, 11.692], [0.661, 9.747, 8.311], [6.392, 0.08, 6.046], [7.056, 6.276, 7.936], [2.341, 1.953, 17.927], [6.745, 4.542, 10.091], [3.548, 4.322, 8.557], [3.077, 9.614, 13.007], [1.014, 5.761, 5.688], [2.249, 1.547, 14.969], [9.664, 4.14, 13.851], [2.032, 4.522, 5.987], [5.504, 6.156, 11.673], [7.743, 9.033, 9.693], [0.21, 8.219, 6.193], [8.738, 2.175, 9.602], [8.786, 9.761, 7.035], [3.224, 5.431, 9.74], [6.623, 9.384, 8.46], [3.448, 2.837, 9.205], [7.683, 5.137, 8.866], [5.717, 7.762, 11.661], [4.848, 4.446, 7.588], [6.923, 8.059, 6.11], [3.56, 4.6, 5.335], [9.944, 6.845, 9.49], [7.684, 5.335, 12.785], [0.083, 6.417, 8.099], [1.5, 10.286, 9.6], [8.781, 2.547, 8.06], [7.546, 4.679, 15.525], [5.904, 3.542, 12.393], [3.063, 8.701, 11.7], [1.865, 9.206, 10.717], [0.452, 0.403, 5.932], [5.913, 0.911, 12.6], [10.4, 6.648, 6.489], [6.131, 1.59, 6.613], [0.777, 6.818, 10.37], [2.754, 7.102, 11.869], [1.228, 3.154, 5.538], [5.279, 2.282, 13.222], [7.602, 1.926, 7.172], [0.953, 1.858, 6.499], [9.114, 8.23, 9.294], [5.069, 4.354, 5.981], [8.825, 5.767, 9.874], [7.014, 8.084, 10.748], [5.438, 2.298, 14.822], [2.431, 1.623, 7.108], [10.278, 2.245, 7.553], [2.45, 2.692, 13.848], [9.328, 1.097, 10.663], [3.51, 1.493, 8.3], [5.62, 2.829, 5.661], [5.017, 1.381, 7.767], [9.555, 7.262, 16.265], [8.401, 5.165, 14.249], [8.871, 6.285, 6.003], [6.499, 4.87, 11.719], [1.028, 2.696, 13.034], [7.275, 6.494, 6.344], [10.0, 1.236, 17.834], [2.118, 5.979, 10.866], [2.263, 4.556, 7.599], [8.531, 4.134, 7.928], [8.32, 10.339, 10.431], [10.399, 9.663, 6.865], [6.222, 5.468, 5.589], [3.064, 0.186, 9.11], [4.527, 8.636, 10.99], [7.186, 9.444, 6.925], [2.157, 9.592, 19.165], [3.956, 10.15, 23.653], [7.415, 8.998, 19.525], [9.322, 2.308, 19.445], [9.192, 2.504, 21.651], [7.452, 7.71, 23.607], [7.458, 10.153, 23.656], [5.703, 3.751, 23.235], [7.267, 5.104, 17.464], [7.455, 1.093, 22.13], [8.982, 6.63, 14.801], [2.11, 4.696, 18.521], [3.954, 2.457, 23.602], [0.81, 1.937, 16.46], [3.958, 6.337, 22.13], [9.205, 10.473, 21.842], [7.442, 1.678, 19.951], [3.953, 4.9, 23.661], [5.369, 1.295, 17.767], [2.198, 2.497, 21.65], [0.458, 4.897, 23.665], [9.2, 7.751, 21.65], [5.707, 10.474, 21.838], [0.362, 3.791, 16.691], [8.725, 4.031, 18.418], [8.762, 6.648, 17.602], [4.075, 5.355, 18.265], [7.43, 6.394, 20.054], [4.496, 9.03, 18.781], [5.708, 9.002, 23.228], [5.701, 2.501, 21.647], [2.369, 6.228, 15.771], [7.453, 4.902, 23.665], [0.144, 5.097, 18.313], [5.864, 6.53, 17.904], [0.448, 2.455, 23.606], [9.202, 3.752, 23.24], [5.929, 7.799, 19.516], [5.707, 5.222, 21.845], [3.903, 1.269, 19.944], [7.455, 6.34, 22.135], [3.994, 6.735, 19.998], [3.879, 5.102, 16.353], [2.209, 8.999, 23.228], [0.459, 6.334, 22.133], [5.574, 2.412, 19.449], [0.484, 6.582, 16.668], [2.214, 7.746, 21.643], [7.448, 2.459, 23.608], [3.962, 7.708, 23.601], [9.206, 5.225, 21.853], [2.248, 2.972, 19.634], [3.955, 1.088, 22.128], [2.535, 9.759, 14.95], [0.512, 1.125, 20.037], [9.331, 8.82, 16.157], [5.893, 3.908, 18.136], [0.464, 7.705, 23.6], [2.835, 7.003, 17.749], [2.207, 5.219, 21.843], [9.206, 9.004, 23.233], [0.128, 6.428, 19.881], [3.053, 7.916, 15.19], [0.456, 10.146, 23.659], [9.026, 7.768, 19.562], [3.534, 0.19, 18.02], [4.072, 3.844, 19.787], [2.203, 10.471, 21.839], [0.454, 1.087, 22.132], [2.204, 3.751, 23.235], [10.072, 9.116, 18.822], [5.708, 7.75, 21.643], [10.386, 7.844, 13.04], [2.976, 8.032, 19.166], [8.682, 9.566, 13.48], [4.151, 10.447, 16.051], [5.588, 1.026, 16.024], [6.788, 9.98, 13.62], [0.31, 3.653, 19.79], [0.958, 4.698, 13.338], [2.319, 4.216, 14.424], [3.684, 2.37, 12.882], [6.939, 0.064, 15.463], [9.872, 1.32, 14.955], [0.649, 10.392, 18.59], [0.613, 9.366, 14.299], [9.115, 1.682, 12.125], [5.967, 8.266, 13.174], [9.568, 10.042, 14.937], [9.895, 2.332, 13.498], [1.0, 6.331, 14.03], [0.414, 0.801, 10.295], [1.573, 10.341, 16.853]]}, "structure_after_r2SCAN": {"cell_angstrom": [10.5, 10.5, 29.0], "elements": "O O O O O O Si O O O O Si O Si O O O O O O Si Si O O O Si O O Si Si O O Si O O O Si Si O O O Si O Si O Si O O O O O Si Si Si O O Si Si O Si O Si O Si O O O Si O O O Si O O O Hf O O O Hf Hf Hf O O O Hf Hf O O O O O O O O O O O Hf O O Hf O Hf O Hf O O Hf Hf O O Hf O O Hf Hf Hf O O O O O Hf Hf Hf O O O O O O Hf O O O Hf Hf O O Hf Hf O O Sn Al O O Al Sn O Al O O O O Al O O O Al Al O O O", "tags": "100011010110110101000100011010111101001101001011100110001101101100100010121122221211212212122221111112212112212121122112222121111212211211122212111111111111111111111", "positions_angstrom": [[1.489, 4.48, 11.284], [0.661, 9.747, 8.311], [6.392, 0.08, 6.046], [7.056, 6.276, 7.936], [2.779, 1.198, 17.586], [6.763, 4.419, 10.009], [3.548, 4.322, 8.557], [3.339, 9.438, 12.711], [1.014, 5.761, 5.688], [2.583, 1.074, 14.633], [9.873, 3.707, 13.582], [2.032, 4.522, 5.987], [5.597, 5.903, 11.726], [7.719, 8.91, 9.618], [0.21, 8.219, 6.193], [8.756, 2.034, 9.588], [8.786, 9.761, 7.035], [3.229, 5.507, 9.656], [6.623, 9.384, 8.46], [3.448, 2.837, 9.205], [7.683, 5.137, 8.866], [5.771, 7.498, 11.535], [4.848, 4.446, 7.588], [6.923, 8.059, 6.11], [3.56, 4.6, 5.335], [9.905, 6.822, 9.478], [7.88, 5.017, 12.62], [0.083, 6.417, 8.099], [1.535, 10.214, 9.58], [8.781, 2.547, 8.06], [7.905, 4.213, 15.354], [6.081, 3.254, 12.276], [3.16, 8.486, 11.471], [1.942, 8.994, 10.523], [0.452, 0.403, 5.932], [6.172, 0.621, 12.016], [10.4, 6.648, 6.489], [6.131, 1.59, 6.613], [0.568, 6.778, 10.614], [2.714, 6.942, 11.795], [1.228, 3.154, 5.538], [5.518, 1.853, 12.887], [7.602, 1.926, 7.172], [0.953, 1.858, 6.499], [9.116, 8.202, 9.179], [5.069, 4.354, 5.981], [8.797, 5.755, 9.884], [7.064, 7.841, 10.606], [5.826, 1.577, 14.435], [2.431, 1.623, 7.108], [10.278, 2.245, 7.553], [2.682, 2.239, 13.53], [9.319, 0.924, 10.625], [3.51, 1.493, 8.3], [5.62, 2.829, 5.661], [5.017, 1.381, 7.767], [9.904, 6.733, 16.04], [8.634, 4.726, 14.044], [8.871, 6.285, 6.003], [6.603, 4.624, 11.657], [1.219, 2.256, 12.739], [7.275, 6.494, 6.344], [10.389, 0.458, 17.449], [2.07, 5.856, 10.783], [2.263, 4.556, 7.599], [8.531, 4.134, 7.928], [8.266, 10.159, 10.494], [10.399, 9.663, 6.865], [6.222, 5.468, 5.589], [3.064, 0.186, 9.11], [4.576, 8.228, 10.722], [7.186, 9.444, 6.925], [2.568, 8.82, 18.756], [4.355, 9.243, 23.268], [7.824, 8.198, 19.239], [9.732, 1.503, 19.105], [9.592, 1.596, 21.266], [7.852, 6.803, 23.222], [7.858, 9.245, 23.27], [6.103, 2.844, 22.85], [7.693, 4.478, 17.392], [7.854, 0.185, 21.745], [9.266, 6.215, 14.482], [2.55, 3.918, 18.21], [4.353, 1.55, 23.217], [1.236, 1.28, 16.197], [4.358, 5.43, 21.744], [9.605, 9.566, 21.456], [7.858, 0.865, 19.54], [4.352, 3.993, 23.276], [5.878, 0.514, 17.356], [2.598, 1.59, 21.265], [0.858, 3.99, 23.28], [9.6, 6.844, 21.265], [6.107, 9.567, 21.453], [0.867, 3.149, 16.267], [9.203, 3.276, 18.085], [9.051, 6.101, 17.264], [4.491, 4.55, 17.899], [7.839, 5.509, 19.532], [4.898, 8.249, 18.432], [6.107, 8.095, 22.842], [6.1, 1.593, 21.262], [2.743, 5.596, 15.498], [7.853, 3.994, 23.28], [0.607, 4.296, 18.011], [6.168, 5.815, 17.536], [0.848, 1.548, 23.221], [9.602, 2.844, 22.855], [6.307, 7.02, 19.179], [6.106, 4.314, 21.46], [4.355, 0.451, 19.526], [7.855, 5.433, 21.75], [4.383, 5.915, 19.595], [4.192, 4.374, 15.966], [2.608, 8.092, 22.843], [0.858, 5.427, 21.748], [6.021, 1.623, 19.08], [0.784, 5.922, 16.258], [2.614, 6.839, 21.258], [7.847, 1.551, 23.223], [4.362, 6.8, 23.216], [9.606, 4.318, 21.468], [2.711, 2.183, 19.315], [4.354, 0.181, 21.743], [2.922, 9.189, 14.666], [0.856, 0.237, 19.651], [9.687, 8.274, 15.763], [6.304, 3.175, 17.796], [0.863, 6.798, 23.215], [3.173, 6.275, 17.378], [2.606, 4.312, 21.458], [9.606, 8.096, 22.848], [0.531, 5.637, 19.496], [3.262, 7.291, 14.715], [0.856, 9.239, 23.274], [9.437, 7.029, 19.222], [4.0, -0.58, 17.684], [4.514, 3.045, 19.442], [2.603, 9.564, 21.454], [0.854, 0.18, 21.747], [2.604, 2.843, 22.85], [10.527, 8.214, 18.25], [6.107, 6.842, 21.258], [10.574, 7.424, 13.125], [3.354, 7.247, 18.841], [9.085, 8.854, 12.997], [4.646, 9.734, 15.629], [6.089, 0.301, 15.614], [7.269, 9.766, 12.88], [0.761, 2.82, 19.426], [1.099, 4.176, 12.953], [2.547, 3.824, 13.972], [3.928, 1.963, 12.565], [7.648, -0.395, 14.813], [10.187, 0.809, 14.709], [1.032, 9.579, 18.201], [0.864, 8.984, 13.958], [9.072, 1.314, 12.159], [6.102, 8.198, 12.951], [9.6, 9.633, 14.699], [10.119, 1.918, 13.385], [1.105, 5.852, 13.533], [0.41, 0.637, 10.347], [2.016, 9.639, 16.468]]}, "run_times": ["melt and quench of 2 cells with the learned potential PET-MAD, 64 runs (165 atoms): 2,051 to 6,573 s each on 4 vCPUs (AMD EPYC, Intel Xeon).", "r²SCAN relaxation, 127 runs (165 atoms): 98 to 1,062 s each on 16 vCPUs (AMD EPYC, Intel Xeon).", "HSE06 single point, 3 runs (165 atoms): 389 to 684 s each on 16 vCPUs (AMD EPYC)."]}